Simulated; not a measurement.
{"formula": "FeSnF4", "space_group": "P-1", "property": "Bader charges", "method": {"name": "r²SCAN+U (U = 2.5 eV on Fe), with Bader's analysis of the density", "program": "our DFT code", "known_error": "In our tests on over 100 crystals, our DFT code's and VASP's mean charges of an element differed by 0.01 e in the median, and by about 0.3 e at most, in perchlorates, where our DFT code's match a calculation with all the electrons."}, "notes": ["A Bader charge is not an oxidation state: in a salt it's usually smaller, and in an alloy it also counts how the atoms share the space.", "Our own script averages the atoms' charges, and gives any maximum of the density on a bond between two like atoms of a non-metal or metalloid to those atoms.", "The values leave out spin–orbit coupling.", "The remaining notes are on the crystal's structure and ground state.", "In our tests on five chlorides and bromides, the gap in r²SCAN with a U was up to 1.5 eV too narrow. We have tested no fluoride, whose gap may be several eV too narrow.", "r²SCAN+U can choose the wrong magnetic order, or give one to a crystal that really has none."], "values": {"mean_charges_e": {"Fe": 1.61, "Sn": 1.63, "F": -0.81}, "mean_basin_volumes_Å3": {"Fe": 9.8, "Sn": 20.2, "F": 13.4}}, "structure": {"cell": {"a": 5.11, "b": 5.433, "c": 6.808, "alpha": 71.26, "beta": 69.96, "gamma": 89.39}, "sites": [["Fe", "1a", 0, 0, 0], ["Fe", "1e", 0.5, 0.5, 0], ["Sn", "2i", 0.2339, 0.7371, 0.5365], ["F", "2i", 0.017, 0.9805, 0.3141], ["F", "2i", 0.1756, 0.4656, 0.3169], ["F", "2i", 0.2311, 0.349, 0.873], ["F", "2i", 0.3699, 0.8368, 0.8727]], "relaxed_in": "r²SCAN+U (U = 2.5 eV on Fe)", "starting_structure": "a calculated one from the Alexandria database"}, "ground_state": {"method": "r²SCAN+U", "program": "our DFT code", "energy_above_hull_meV_per_atom": 17, "magnetic_order": "antiferromagnetic"}, "run_times": {"this_property": ["Our DFT code, r²SCAN+U single point with Bader charges (24 atoms, 144 k-points, spin-polarised): 64 s on 16 vCPUs (AMD EPYC)."]}}